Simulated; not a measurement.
{"formula": "Mg3Si9B36C", "space_group": "R3m", "property": "elastic stiffness", "method": {"name": "r²SCAN, from the stresses under strains of about 1% with the atoms relaxed, at 0 K", "program": "dft", "known_error": "In our tests of r²SCAN on semiconductors and insulators without moments, the bulk modulus was typically 6% from the measured one (167 crystals), and the shear modulus 4%, mostly too high (57)."}, "notes": ["The constants are the independent ones, in Voigt's notation, with x along a and y in the plane of a and b.", "The first three moduli are a polycrystal's, as Hill's means of Reuss's and Voigt's bounds, and they give the sound speeds and the Debye temperature. The hydrostatic bulk modulus is a single crystal's, in the limit of zero pressure. The minimum conductivity is Cahill's estimate of what vibrations alone would carry in the same solid fully disordered, at high temperature, and isn't the crystal's.", "An elastically stable crystal can still have unstable vibrations.", "The remaining notes are on the crystal's structure and ground state.", "The gap in r²SCAN is typically 20 to 30% too narrow, by our tests."], "structure": {"cell": {"a": 10.084, "c": 16.382}, "sites": [["Mg", "9b", 0.1653, 0.8347, 0], ["Si", "3a", 0, 0, 0.1011], ["Si", "3a", 0, 0, 0.2445], ["Si", "3a", 0, 0, 0.6257], ["Si", "9b", 0.132, 0.868, 0.2769], ["Si", "9b", 0.2027, 0.7973, 0.7303], ["B", "9b", 0.0969, 0.9031, 0.5676], ["B", "9b", 0.1482, 0.8518, 0.4004], ["B", "9b", 0.1901, 0.8099, 0.6062], ["B", "9b", 0.2474, 0.7526, 0.4404], ["B", "18c", 0.0034, 0.1765, 0.8694], ["B", "18c", 0.0084, 0.3035, 0.5539], ["B", "18c", 0.0438, 0.3714, 0.4519], ["B", "18c", 0.1557, 0.4876, 0.1384], ["C", "3a", 0, 0, 0.7371]], "relaxed_in": "r²SCAN", "starting_structure": "a calculated one from the Materials Project"}, "values": {"bulk_modulus_GPa": 168, "shear_modulus_GPa": 128, "young_modulus_GPa": 306, "poisson_ratio": 0.2, "elastically_stable": true, "elastic_constants_GPa": {"C11": 385, "C12": 85.3, "C13": 59.4, "C33": 343, "C44": 101, "C14": -14.6}, "density_g_per_cm3": 2.51, "hydrostatic_bulk_modulus_GPa": 168, "bulk_modulus_bounds_GPa": [168, 169], "shear_modulus_bounds_GPa": [125, 131], "universal_anisotropy_index": 0.27, "bulk_over_shear_modulus": 1.32, "young_moduli_along_x_y_z_GPa": [357, 357, 328], "linear_compressibilities_along_x_y_z_per_TPa": [1.84, 1.84, 2.28], "longitudinal_sound_speed_km_per_s": 11.6, "transverse_sound_speed_km_per_s": 7.14, "mean_sound_speed_km_per_s": 7.88, "debye_temperature_K": 1096, "minimum_lattice_thermal_conductivity_W_per_m_K": 3.1}, "ground_state": {"method": "r²SCAN", "program": "dft", "energy_above_hull_meV_per_atom": 0, "magnetic_order": "none"}, "run_times": {"this_property": ["r²SCAN relaxation in a fixed cell for the elastic constants, 5 runs (49 atoms, 50 k-points): from 16 s (2 steps) to 1.9 min (5 steps) on 16 vCPUs, summing to 4.6 min."]}}